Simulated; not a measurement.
{"formula": "K2ReH9", "space_group": "P-62m", "property": "the paramagnet's gap, local moments and mass enhancement, from its d electrons' repulsion", "method": {"name": "DFT+DMFT, starting from the crystal as relaxed in r²SCAN", "program": "w2dynamics 1.1.5; Quantum ESPRESSO 7.5; TRIQS 4.0.2", "settings": {"double_counting": "fixed", "bands": "pbesol", "kelvin": 600, "anion_u": true}, "run_in": "PBEsol+DMFT at 600 K with a fixed double counting", "by_quantity": ["band gap: PBEsol+DMFT at 600 K with a fixed double counting, paramagnetic"], "in_general": "Dynamical mean-field theory solves open d shells' density–density repulsion by quantum Monte Carlo, without magnetic order, spin–orbit coupling or correlations between atoms. It starts from DFT, with a fixed U lowering anions' p levels. U is from linear response (±0.5 eV), and J 70% of the atom's. Gaps are mostly within 1 eV of measurement (Fe₂O₃'s is nearly doubled), γ within about threefold. Some Mott insulators stay metallic. This calculation starts from PBEsol's bands. In our tests its gaps on r²SCAN's and PBEsol's bands differed by up to about 0.8 eV, either way. On r²SCAN's its γ was lower in 9 of 10 metals, typically by 15%, and so further below measurement in 8. On r²SCAN's bands over a third of the high-spin oxides of Mn, Fe and Co didn't settle, and so got no values. On PBEsol's, the fluoride MnF₂'s gap is 2 to 4 eV too narrow. Quantum ESPRESSO gives the bands and U. TRIQS gives the orbitals and lattice sums, and w2dynamics the Monte Carlo, which TRIQS repeats. Our own scripts run the loop, fit the self-energy, and derive gaps, masses and γ.", "caveats": ["A broad band may give none, though it holds many states. The gap is found from a self-energy that is continued from imaginary frequencies, so gaps that differ by under about 0.4 eV may differ only by noise.", "Hund's coupling, the double counting and the use of a U on anions were chosen here to suit measured gaps, masses and heat capacities, perhaps including this crystal's."]}, "values": {"paramagnet's_state_by_DMFT_(insulator_semimetal_bad_metal_damped_metal_or_Fermi_liquid)": "insulator", "paramagnet's_gap_by_DMFT_in_eV": 5.1, "magnetic_ions'_share_of_the_states_at_the_poorer_edge_of_the_gap_by_DMFT_taken_as_0_if_there_is_no_gap_or_a_wide_band_sets_it_in_%": 0, "mass_enhancement_by_DMFT": null, "electronic_heat_capacity_coefficient_γ_by_DMFT_per_formula_unit_in_mJ/(mol_K²)": null, "paramagnet's_largest_lasting_local_moment_along_one_axis_by_DMFT_in_μB": 0.1, "largest_instantaneous_local_moment_along_one_axis_by_DMFT_in_μB": 1.6}, "structure": {"cell": {"a": 9.508, "c": 5.516}, "sites": [["K", "3f", 0.408, 0, 0], ["K", "3g", 0.7372, 0, 0.5], ["Re", "1a", 0, 0, 0], ["Re", "2d", "1/3", "2/3", 0.5], ["H", "3f", 0.8241, 0, 0], ["H", "6i", 0.1271, 0, 0.2155], ["H", "6k", 0.1435, 0.51, 0.5], ["H", "12l", 0.2228, 0.6909, 0.2786]], "relaxed_in": "r²SCAN", "starting_structure": "a measured one from the Crystallography Open Database"}, "notes_on_the_results": {"notes": ["DFT+DMFT of the paramagnet at 600 K, by w2dynamics and TRIQS on Quantum ESPRESSO's PBEsol bands without spin. The d shells have U from linear response and J at 70% of the free atom's: 3.0 and 0.53 eV for Re1; 3.0 and 0.53 eV for Re2. Spin–orbit coupling is left out, though in Re it can decide the state. The double counting is fixed at the bands' own d counts, which holds the shells near those, in place of the density's feedback.", "The paramagnet is an insulator, with a gap of 5.1 eV, where the bands have a gap of 5.1 eV. In their nearest 0.5 eV, the main bodies of states are 6% Re1 d and 27% Re2 d on the filled side and 12% Re1 d and 15% Re2 d on the empty one.", "Re1's d shell holds 6.41 electrons with its share of the bonds (6.37 in the bands), and that number fluctuates by ±1.22. Electrons in each orbital, lowest level first (x lies along a, and z at right angles to a and b): dxz and dyz 1.23 × 2; dx²−y² and dxy 1.30 × 2; dz² 1.36.", "Re1's moment is 1.60 μB at any instant, as a root mean square along one axis, and 0.03 μB of that lasts rather than being screened. Its d states peak at about −4.3, −3.2 and +2.8 eV from the middle of the gap.", "Re2's d shell holds 6.44 electrons with its share of the bonds (6.40 in the bands), and that number fluctuates by ±1.22. Electrons in each orbital, lowest level first (x lies along a, and z at right angles to a and b): dxz and dyz 1.24 × 2; dx²−y² and dxy 1.31 × 2; dz² 1.36.", "Re2's moment is 1.60 μB at any instant, as a root mean square along one axis, and 0.08 μB of that lasts rather than being screened. Its d states peak at about −4.0, −2.8 and +4.4 eV from the middle of the gap. Peaks that lie over 1 eV away are rough, and may merge. A broad band may give none, though it holds many states. The gap is found from a self-energy that is continued from imaginary frequencies, so gaps that differ by under about 0.4 eV may differ only by noise."]}, "run_times": {"this_calculation": ["Quantum ESPRESSO, DFPT@PBEsol linear-response Hubbard U with its ground state (36 atoms, 2 perturbed atoms, coarse k- and q-meshes): 5.9 min on 16 vCPUs (AMD EPYC)."]}}